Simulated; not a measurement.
{"formula": "Ti6NSe2", "space_group": "C2/m", "property": "relaxed structure and formation energy", "method": {"name": "r²SCAN", "program": "dft", "known_error": "On compounds other than oxides and halides in our tests, it missed measured formation enthalpies by 0.06 eV per atom and volumes by 1.6% on average. Its competing phases and elements may have used any of our builds. Put on one zero, their energies agreed within 0.13 meV per atom in nine of ten, but about one magnetic run in fifty ended in another state."}, "notes": ["A learned potential took the relaxation's first steps, and DFT finished it. No distortion of lower symmetry was looked for, except any that an order of spins or orbitals brings, so the crystal may be unstable against one.", "The hull is built from a list of measured and predicted phases of these elements, in the same method. Most of those were relaxed by a learned potential and then loosely by DFT, which in a few left the potential's cell as it was.", "In our tests the cohesive energies of 22 transition metals missed by 0.4 eV per atom on average, and a compound carries its elements' errors in proportion.", "The states at the Fermi level are averaged over about 0.1 eV.", "A label such as Ti1 counts that element's sites, in the structure's order.", "The formation energy is relative to ω-Ti (lower in r²SCAN than its usual form), N₂ molecules and trigonal Se.", "Our list of phases has no other structure of this formula, so none was compared."], "values": {"formation_energy_eV_per_atom": -1.059, "energy_above_hull_meV_per_atom": 45, "cohesive_energy_eV_per_atom": 5.28, "band_gap_eV": 0.0, "states_at_fermi_level_per_eV_per_atom": 0.52, "unenhanced_sommerfeld_coefficient_mJ_per_K2_per_mol_of_atoms": 1.24, "density_g_per_cm3": 5.8, "volume_Å3_per_atom": 14.6, "magnetic_order": "none", "dimensions_of_bonding": 3, "is_polar": false, "nearest_neighbours_Å": {"Ti–N": 2.1, "Ti–Se": 2.55}, "neighbours": {"Ti1": "1 N at 2.10 Å, 3 Se (2 at 2.64 and 1 at 3.05 Å) and 10 Ti at 2.84 to 3.29 Å", "Ti2": "3 Se (2 at 2.55 and 1 at 2.65 Å) and 10 Ti at 2.84 to 3.29 Å", "Ti3": "2 N at 2.12 Å (102° apart), 3 Se (1 at 2.59 and 2 at 2.62 Å) and 10 Ti at 2.66 to 3.29 Å", "N": "6 Ti (2 at 2.10 and 4 at 2.12 Å) [NTi₆ octahedron, angles 78 to 102°]", "Se": "9 Ti (8 at 2.55 to 2.65 and 1 at 3.05 Å)"}, "lowest_mixture_of_other_formulas": [{"formula": "Ti2Se", "space_group": "Pnnm", "share_of_atoms": 0.667, "formation_energy_eV_per_atom": -0.927, "structure_is_from": "the Materials Project"}, {"formula": "Ti2N", "space_group": "P4_2/mnm", "share_of_atoms": 0.333, "formation_energy_eV_per_atom": -1.458, "structure_is_from": "the Materials Project"}], "energy_above_that_mixture_meV_per_atom": 45}, "structure": {"cell": {"a": 10.227, "b": 3.289, "c": 7.814, "beta": 91.18}, "sites": [["Ti", "4i", 0.0435, 0, 0.7386], ["Ti", "4i", 0.3605, 0, 0.5581], ["Ti", "4i", 0.3733, 0, 0.9574], ["N", "2a", 0, 0, 0], ["Se", "4i", 0.2542, 0, 0.2465]], "relaxed_in": "r²SCAN", "before_relaxation": {"source": "a calculated one from the Alexandria database", "space_group": "C2/m", "cell": {"a": 10.3, "b": 3.294, "c": 7.849, "beta": 91.07}, "sites": [["Ti", "4i", 0.0431, 0, 0.7384], ["Ti", "4i", 0.3617, 0, 0.558], ["Ti", "4i", 0.3736, 0, 0.9572], ["N", "2a", 0, 0, 0], ["Se", "4i", 0.254, 0, 0.2468]]}}, "notes_on_the_results": {"notes": ["Through its 1 N and 3 Se, Ti1 shares edges with 6 Ti, and corners with 17 Ti (Ti–Se/N–Ti 60 to 180°). Through its 3 Se, Ti2 shares edges with 4 Ti, and corners with 16 Ti (Ti–Se–Ti 60 to 139°). Through its 2 N and 3 Se, Ti3 shares edges with 11 Ti, and corners with 12 Ti (Ti–N/Se–Ti 121 to 180°).", "No lower state came from starting with parallel or opposed spins."]}, "run_times": {"relaxation_and_ground_state": ["The learned potential PET-MAD, first guess at the structure, which DFT may not use (9 atoms): 17 s on 4 vCPUs (AMD EPYC).", "r²SCAN single point, 3 runs (9 atoms): from 18 s (288 k-points, light settings) to 23 s (324 k-points, light settings) on 4 vCPUs (Intel Xeon), summing to 61 s.", "r²SCAN single point, 9 runs: from 5 s (9 atoms, 288 k-points, spin-polarised, light settings) to 86 s (18 atoms, 162 k-points, spin-polarised, light settings) on 16 vCPUs, summing to 4.7 min.", "r²SCAN relaxation (9 atoms, 288 k-points, 6 steps): 7 s on 16 vCPUs (AMD EPYC).", "r²SCAN single point with band energies (9 atoms, 400 k-points, bands at 451 k-points): 28 s on 16 vCPUs (Intel Xeon).", "Together these used 90 vCPU-minutes."]}}